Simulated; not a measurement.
{"formula": "K2HfF6", "space_group": "C2/c", "property": "spin–orbit splittings at the band edges", "method": {"name": "r²SCAN with spin–orbit coupling", "program": "dft", "known_error": "In our tests on 11 semiconductors with no atom heavier than tellurium, r²SCAN's split-off energies were typically 5% under the measured ones (in Carrier and Wei, arXiv:cond-mat/0403409), while its gaps are usually too narrow, and its spin splittings have had only one test against measurement (Sakano et al., arXiv:1205.3005)."}, "notes": ["The bands, and so the gap, were made self-consistent with spin–orbit coupling, with no atom moved.", "The crystal has an inversion, which with time reversal keeps every level twofold, so no band's spins are split.", "Coordinates of k are in the reciprocal axes of the conventional cell.", "The remaining notes are on the crystal's structure and ground state.", "The gap of a halide in r²SCAN is typically 25 to 35% too narrow, by our tests."], "structure": {"cell": {"a": 6.552, "b": 11.387, "c": 6.87, "beta": 90.95}, "sites": [["K", "8f", 0.021, 0.1561, 0.0024], ["Hf", "4e", 0, 0.4516, 0.25], ["F", "8f", 0.0337, 0.4011, 0.954], ["F", "8f", 0.1899, 0.3062, 0.2766], ["F", "8f", 0.2095, 0.0132, 0.2801]], "relaxed_in": "r²SCAN", "starting_structure": "a calculated one from the Materials Project"}, "values": {"r²SCAN_gap_without_the_coupling_eV": 7.18, "r²SCAN_gap_with_the_coupling_eV": 7.17, "valence_top_at": "near k = (0.06, 1, −0.39)", "conduction_bottom_at": "Γ", "valence_spin_splitting_meV": 0, "valence_spin_splitting_coefficient_α_eV_Å": 0, "conduction_spin_splitting_meV": 0, "conduction_spin_splitting_coefficient_α_eV_Å": 0}, "ground_state": {"method": "r²SCAN", "program": "dft", "energy_above_hull_meV_per_atom": 0, "magnetic_order": "none"}, "notes_on_the_results": {"notes": ["Without the coupling, neither edge is a threefold level that lies clear of the other bands, so no split-off energy is given."]}, "run_times": {"this_property": ["r²SCAN+SOC single point with band energies (18 atoms, 36 k-points, with a search for the band edges over many further k-points): 22 s on 16 vCPUs (AMD EPYC)."]}}